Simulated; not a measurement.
{"formula": "GeOSe", "space_group": "C2", "property": "one free layer's structure and bands, and the energy to peel it off the crystal", "method": {"name": "r²SCAN+rVV10, with HSE06 for the gap that is marked so", "program": "dft", "known_error": "In our tests its exfoliation energies lay within the wide scatter of measurements for three crystals and 35% under the one measurement for a fourth, the gaps of 11 monolayers were on average a fifth narrower than tunnelling spectra give on a substrate (which itself narrows them), and the ionisation energies of three dichalcogenides were within 0.15 eV of the usual values on a substrate, so that with the narrow gaps their affinities came out 0.4 to 0.6 eV too large, while wide-gap BN's ionisation energy was 1.5 eV too small. Those tests were all without HSE06."}, "notes": ["Here k is in the reciprocal vectors of the layer's cell.", "The layer's values leave out spin–orbit coupling.", "The shortest contact between the crystal's layers is Se–Se.", "The layer was relaxed with about 14 Å of vacuum between its images, keeping its symmetry, and wasn't tested for distortions or unstable vibrations. Its cell is converged to about 0.3% by its stress, with any steps made between relaxations in fixed cells.", "The space group and the ground state are the bulk crystal's, as are the sizes of the errors in the later notes, though their warnings about the method hold for the layer too.", "The remaining notes are on the crystal's structure and ground state.", "The gap in r²SCAN+rVV10 is typically 20 to 30% too narrow, by our tests."], "caution": "Some of these results are doubtful; see the notes after them.", "structure": {"free_layer": {"layer_group_in_its_standard_setting": "cm2m", "cell": {"a": 4.966, "b": 5.549, "gamma": 116.58}, "columns": ["element", "x", "y", "height_Å"], "atoms": [["Ge", 0.7042, 0.7052, 0.0], ["Ge", 0.9991, 0.2948, 0.0], ["O", 0.3131, 0.6106, 0.0], ["O", 0.7025, 0.3894, 0.0], ["Se", 0.9264, 0.0, -1.808], ["Se", 0.9264, 0.0, 1.808]], "relaxed_in": "r²SCAN+rVV10"}, "bulk_crystal": {"cell": {"a": 10.067, "b": 4.913, "c": 6.09, "beta": 118.37}, "sites": [["Ge", "4c", 0.1476, 0, 0.499], ["O", "4c", 0.1943, 0.3475, 0.4983], ["Se", "4c", 0.0964, 0.9234, 0.8353]], "relaxed_in": "r²SCAN+rVV10", "starting_structure": "a calculated one from the Alexandria database"}}, "values": {"exfoliation_energy_meV_per_Å2": 15.2, "exfoliation_energy_meV_per_atom": 63, "layer_band_gap_eV": 2.82, "layer_gap_is_direct": true, "layer_valence_top_at": "k = (0, 0.5)", "layer_conduction_bottom_at": "k = (0, 0.5)", "layer_band_gap_hse06_eV": 3.6, "layer_ionisation_energy_eV": 6.26, "layer_electron_affinity_eV": 3.44, "layer_magnetic_order": "none", "layer_thickness_between_outermost_nuclei_Å": 3.62, "layer_strain_when_freed_percent": {"least": -1.4, "greatest": 1.1}, "layer_spacing_in_the_crystal_Å": 5.36, "shortest_contact_between_layers_Å": 3.39}, "ground_state": {"method": "r²SCAN+rVV10", "program": "dft", "energy_above_hull_meV_per_atom": 141, "magnetic_order": "none"}, "notes_on_the_results": {"notes": ["Where the edges lie is less sure than the gap, since other valleys may come close.", "In HSE06, by the DFT code, at the same positions and without spin–orbit coupling, the layer's gap is 3.60 eV, direct or nearly so. The crystal's gap in HSE06 is 2.62 eV.", "The remaining notes are on the crystal's structure and ground state.", "The crystal's relaxation began in space group P1 with 6 atoms in the primitive cell, and ended within 0.03 Å of the higher symmetry of space group C2.", "Another structure of this formula, one from Alexandria in space group P2_1/c, lies 37 meV per atom below the crystal."]}, "run_times": {"this_property": ["r²SCAN+rVV10 single point, 5 runs (6 atoms): from 8 s (25 k-points, cell with vacuum) to 13 s (5×5×5 k-mesh) on 4 vCPUs (AMD EPYC), summing to 54 s.", "r²SCAN+rVV10 relaxation in a fixed cell, 4 runs (6 atoms, 25 k-points, cell with vacuum): from 13 s to 16 s (both of those: 5 steps) on 4 vCPUs (AMD EPYC), summing to 59 s.", "r²SCAN+rVV10 single point with band energies, 2 runs (6 atoms, 25 k-points, cell with vacuum): 11 s (bands at 8 k-points) and 18 s (bands at 47 k-points) on 4 vCPUs (AMD EPYC).", "HSE06 single point with band energies, 2 runs (6 atoms, bands at 2 k-points): 13 s (30 k-points) and 15 s (80 k-points) on 16 vCPUs (AMD EPYC).", "Together these used 17 vCPU-minutes."]}}